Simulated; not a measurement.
{"property": "migration barrier of a dopant or an impurity", "host": "CaF2", "host_structure": "fluorite-type", "guest": "Al", "defect": "interstitial Al", "charge": 3, "unpaired_electrons": 0, "choice_of_charge": "A rough first look in r²SCAN tried the charges +3 and +1. This one was taken as the lowest of those over part of the gap. It needn't be the stable one at a given Fermi level.", "definition": "The highest point of the lowest path that was found on which the guest can travel without end in at least one direction, counted from the defect's lowest form (a form is a relaxed local minimum), at a fixed charge and spin. As for diffusion in equilibrium, the path needn't pass through that form, though a guest that starts there has to get out of it first. The guest may take a host atom's site while that atom stays beside it (within 3.3 Å for the lowest form, unless the path has a lower one, and about 4.7 Å on the way, or 0.3 Å more in the larger cell). It leaves out the energy to form the defect, and any trapping at others.", "method": "Plane-wave PAW DFT in our DFT code, on the host's r²SCAN lattice, with the supercell fixed and all atoms free. Forms were relaxed from many starts and joined by climbing-image elastic bands, in r²SCAN at 420 eV, in 81 sites with one mean-value k-point. The search then went on from its low forms and hops in 324 sites with the Γ point. In all it took 277 relaxations and 198 bands in r²SCAN. r²SCAN's barrier is from single points on the deciding structures, at 520 eV with one mean-value k-point. HSE06's adds to each of those the change from r²SCAN to HSE06 in the 81-site cell, where both relaxed the forms and the bands. HSE06 had no search of its own. The barrier has no spin polarisation. Single points at 420 eV, with the searches' k-points, then tested the lowest form and the highest saddle against r²SCAN's triplet and, if that lay under 2.5 eV above, against a start with opposite spins. Warnings about magnetism can come from those. A charged cell has a uniform background, and no correction, which would nearly cancel in a barrier. There is no zero-point, thermal, spin–orbit or added dispersion term.", "known_errors": "Against measured barriers of interstitials, r²SCAN missed 13 in covalent semiconductors, mostly silicon, by 0.11 eV on average (at worst 0.75 too low); 5 of H, Li and He in TiO₂, SnO₂ and In₂O₃ by 0.42 eV on average (at worst 1.15 too low); and 10 loosely measured ones, most in nitrides, by 0.43 eV on average (at worst 1.15 too low). HSE06 did about as well. None was of a halogen or in HfO₂, ZrO₂ or Al₂O₃, and a measured barrier can include trapping or be along a harder direction. The search can miss a lower form or path. A second one, with other random starts and twice the effort, moved 3 of 97 barriers by over 0.1 eV. VASP, on the same structures, came within 0.02 eV of 18 r²SCAN barriers of closed-shell defects in hosts with a gap, on average, and 0.11 at worst.", "doubts": ["Some of these results are doubtful; see the notes after them."], "migration_barrier_eV": {"r2SCAN": 1.9, "HSE06": 1.88}, "r2SCAN_barrier_is_for_travel": "in all three dimensions", "directions": {"about": "These are r²SCAN's as relaxed, and those by extent count from form A. Directions and planes are in the conventional cell, and stand for their equivalents, which together may span more dimensions than one path does. All but the lowest had a lighter search, and so are upper bounds.", "r2SCAN_barriers_by_extent_of_travel_eV": {"in all three dimensions": 1.9}}, "path": {"about": "Structures and energies here are r²SCAN's as relaxed, before the final single points, and energies count from form A. A letter stands for all of a form's copies by symmetry, and a hop may be taken either way. Up to five of the lowest forms are listed, with those on the path. Other atoms than those named may lie well off their sites.", "forms": {"A": {"r2SCAN_energy_eV": 0.0, "is": "Al 0.7 Å from a site of Ca, with a displaced Ca atom 3.1 Å from it. Nearest to the guest are 6 F at 1.79 to 1.85 Å."}, "B": {"r2SCAN_energy_eV": 0.18, "is": "Al between the sites. Nearest to the guest are 6 F at 1.80 to 1.81 Å."}, "C": {"r2SCAN_energy_eV": 0.5, "is": "Al between the sites, with a displaced Ca atom 3.2 Å from it. Nearest to the guest are 6 F at 1.74 to 1.87 Å."}, "D": {"r2SCAN_energy_eV": 0.55, "is": "Al 0.9 Å from a site of Ca, with a displaced Ca atom 3.2 Å from it. Nearest to the guest are 6 F at 1.76 to 1.83 Å."}, "E": {"r2SCAN_energy_eV": 0.73, "is": "Al between the sites, with a displaced Ca atom 3.0 Å from it. Nearest to the guest are 6 F at 1.75 to 1.82 Å."}}, "hops": [{"hop": 1, "between": ["A", "E"], "largest_moves": "Ca by 2.8 Å, F by 2.0 Å, F by 1.3 Å, Al by 1.2 Å and F by 1.1 Å", "r2SCAN_energies_along_it_eV": [0.0, 0.28, 0.82, 1.02, 1.34, 1.63, 1.9, 1.43, 1.01, 0.73], "is_the_highest": true}, {"hop": 2, "between": ["E", "A"], "largest_moves": "F by 1.3 Å", "r2SCAN_energies_along_it_eV": [0.73, 0.66, 0.36, 0.09, 0.0]}, {"hop": 3, "between": ["A", "D"], "largest_moves": "F by 2.0 Å and F by 1.9 Å", "r2SCAN_energies_along_it_eV": [0.0, 0.08, 0.32, 0.49, 0.68, 0.65, 0.62, 0.56, 0.55]}, {"hop": 4, "between": ["D", "C"], "largest_moves": "F by 1.8 Å", "r2SCAN_energies_along_it_eV": [0.55, 0.59, 0.64, 0.6, 0.56, 0.5]}, {"hop": 5, "between": ["B", "C"], "largest_moves": "F by 1.5 Å, F by 1.3 Å, F by 1.2 Å, Ca by 1.2 Å, F by 1.1 Å and Al by 0.9 Å", "r2SCAN_energies_along_it_eV": [0.18, 0.55, 1.06, 0.96, 0.94, 0.69, 0.5]}, {"hop": 6, "between": ["B", "B"], "largest_moves": "F by 1.2 Å and Al by 1.0 Å", "r2SCAN_energies_along_it_eV": [0.18, 0.34, 0.68, 0.34, 0.18]}], "a_sequence_of_hops_that_repeats": [1, 2, 3, 4, 5, 6, 5, 4, 3], "at_the_highest_saddle": "Nearest to the guest are 6 F at 1.73 to 1.91 Å."}, "r2SCAN_as_relaxed_by_sites_in_the_supercell_eV": {"81": 2.09, "324": 1.9, "81, for the larger cell's form and saddle": 2.13}, "structures": {"about": "The cells are the host's r²SCAN ones. The atoms are those within 4.5 Å of the guest, in Å from it, as r²SCAN relaxed them. The saddle needn't lie beside the lowest form.", "space_group": "Fm-3m (225)", "conventional_cell_ang": [[5.439, 0.0, 0.0], [0.0, 5.439, 0.0], [0.0, 0.0, 5.439]], "supercell_ang": [[0.0, 0.0, 16.316], [16.316, 0.0, 0.0], [0.0, 16.316, 0.0]], "lowest_form": ["Al 0.00 0.00 0.00", "F 0.89 1.28 -0.89", "F 1.24 0.26 1.28", "F -1.28 0.26 -1.24", "F 0.99 -1.16 -0.99", "F -1.10 0.96 1.10", "F -0.84 -1.42 0.84", "Ca 0.19 -3.13 -0.19", "F 1.65 -2.43 1.39", "F -1.39 -2.43 -1.65", "Ca 0.12 2.13 2.71", "Ca -2.71 2.13 -0.12", "Ca 0.11 2.17 -2.88", "Ca 2.89 2.17 -0.11", "Ca -2.64 -0.63 2.64", "F 1.47 3.29 1.28", "F -1.28 3.29 -1.47", "F -1.27 3.50 1.27", "Ca -2.66 -0.74 -2.87", "Ca 2.87 -0.74 2.66", "Ca 2.88 -0.74 -2.88", "F -1.24 0.68 3.91", "F -3.91 0.68 1.24", "F 1.52 3.57 -1.52", "F 1.49 0.69 3.95", "F -3.95 0.69 -1.49", "F 1.47 0.67 -3.99", "F 3.99 0.67 -1.47", "F 4.08 0.69 1.25", "F -1.25 0.69 -4.08", "F 1.67 -3.81 -1.67"], "highest_saddle": ["Al 0.00 0.00 0.00", "F 0.31 0.50 -1.63", "F 1.09 -1.36 -0.19", "F -0.45 -0.17 1.70", "F -1.41 -0.97 -0.47", "F -0.95 1.63 0.08", "F 1.57 1.02 0.41", "Ca 0.39 1.95 1.93", "Ca 0.06 -2.56 -1.93", "F 1.72 -1.19 2.52", "Ca 2.81 0.33 -1.90", "Ca -2.81 0.29 -1.92", "Ca -0.01 3.05 -1.89", "F -1.34 -1.09 -3.16", "F 1.48 -1.14 -3.12", "Ca -2.76 -2.45 0.86", "F -1.57 2.11 2.74", "F -1.44 1.73 -3.06", "Ca 2.82 -2.47 1.00", "F -1.31 -3.72 -0.45", "F 1.49 1.81 -3.24", "F 1.28 3.88 -0.19", "F 3.98 -1.00 -0.43", "F 1.44 -3.85 -0.47", "F -4.07 -1.02 -0.45", "F -3.86 1.71 -0.41", "F -1.28 -3.44 2.28", "Ca -2.82 3.16 1.03", "Ca 0.20 -2.37 3.70", "F 1.15 1.60 3.97", "Ca 0.06 0.32 -4.44", "F 4.11 1.73 -0.48", "F -3.74 -0.96 2.29"]}, "notes_on_the_results": {"doubts": ["2 of the search's elastic bands or relaxations gave no result, which could hide a lower path."]}, "warnings_in_any_run_including_those_set_aside": {"cutoff_below_recommended": "The cutoff of 420 eV is below the recommended 500 eV.", "neb_end_point": "The first end point is at least 0.132 eV higher than another geometry on the same side of the energy maximum, so the barrier from this end point is underestimated.", "barrier_in_doubt": "The path is highest at an end point, so it has no barrier, to the accuracy of force_tolerance.", "lost_moment": "An atom or the cell lost its initial magnetic moment."}, "run_times": ["a first look at one charge, with several r²SCAN relaxations side by side, in our DFT code (82 atoms): 105 s on 16 vCPUs (AMD EPYC).", "a stretch of the search, which is many r²SCAN relaxations and elastic bands, in our DFT code, 7 runs (82 to 325 atoms): 2,420 to 6,422 s each on 16 vCPUs (AMD EPYC).", "r²SCAN single point, in our DFT code, 2 runs (82 atoms): 24 to 33 s each on 16 vCPUs (AMD EPYC).", "r²SCAN single point, at the higher cutoff and on the finer mesh, in our DFT code, 5 runs (325 atoms): 102 to 177 s each on 16 vCPUs (AMD EPYC).", "relaxations in r²SCAN and then in HSE06, in our DFT code, 2 runs (82 atoms): 69 to 72 s each on 16 vCPUs (AMD EPYC).", "elastic bands in r²SCAN and then in HSE06, with their ends' relaxations, in our DFT code, 3 runs (82 atoms): 418 to 504 s each on 16 vCPUs (AMD EPYC).", "HSE06 single point, in our DFT code (82 atoms): 58 s on 16 vCPUs (AMD EPYC).", "r²SCAN single points that test a closed shell against spin-polarised states, in our DFT code, 3 runs (82 to 325 atoms): 60 to 355 s each on 16 vCPUs (AMD EPYC)."]}